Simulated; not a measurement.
{"formula": "InGa3N4", "space_group": "Cm", "property": "point defect", "of": {"defect": "O on N's site", "site": ["N", "2a", 0.4265, 0, 0.7427]}, "method": {"name": "HSE06 supercell at one k-point, with the atoms held where r²SCAN left them after a search in PBEsol, and corrected for its size", "program": "VASP 6.6.1, with our DFT code for the band gap and the permittivities, and pydefect 0.10.1 for the correction", "known_error": "Twenty donors' levels were 0.13 eV from measured ones on average, but the eight deeper than 0.1 eV were 0.3 off and the worst 1.2."}, "notes": ["A DX centre isn't ruled out, since the search has missed that deep state of charge −1 in other such donors. Only the nearest neighbours are listed, so longer bonds may be left out.", "A shallow level's depth isn't the hybrid's own, since the model takes its mass and permittivity from the study in r²SCAN.", "The remaining notes are on the crystal's structure and ground state.", "The gap in r²SCAN is typically 20 to 30% too narrow, by our tests."], "caution": "Some of these results are doubtful; see the notes after them.", "values": {"host_band_gap_eV": 2.18, "stable_charges": [1, 0], "transition_levels": [{"charges": "+1/0", "above_valence_band_eV": 2.16, "below_conduction_band_eV": 0.02, "kind": "shallow donor"}]}, "structure": {"cell": {"a": 12.063, "b": 3.266, "c": 5.681, "beta": 117.8}, "sites": [["In", "2a", 0, 0, 0], ["Ga", "2a", 0.2459, 0, 0.5812], ["Ga", "2a", 0.4981, 0, 0.5038], ["Ga", "2a", 0.7542, 0, 0.0913], ["N", "2a", 0.1994, 0, 0.1997], ["N", "2a", 0.4265, 0, 0.7427], ["N", "2a", 0.6864, 0, 0.6925], ["N", "2a", 0.9374, 0, 0.2919]], "relaxed_in": "r²SCAN", "starting_structure": "an ordered model of a disordered alloy, made by putting other elements into a structure from the Materials Project or the Crystallography Open Database and relaxing it with the learned potential PET-OMat"}, "ground_state": {"method": "r²SCAN", "program": "our DFT code", "energy_above_hull_meV_per_atom": 55, "magnetic_order": "none"}, "notes_on_the_results": {"notes": ["Charges from +1 to −1 were calculated, in a supercell of 72 atoms whose images lie 9.8 Å apart. There, at one mean-value k-point, away from Γ, VASP relaxed ten defect structures with PBEsol, and then, with r²SCAN, the best at each charge that the defect held. A relaxation stops, often at its first step in the second functional, once it is predicted to gain under 4 meV more in the first or 8 meV in the second, and that gain is counted. One that runs out of steps may have up to 50 meV left. The size correction (after Kumagai and Oba) uses a static permittivity of 10.6 to 11.5 by axis. Of three sites it is on the one that is lowest at a charge of +1, by 0.26 and 0.51 eV in PBEsol. Its other charges were started only there, and on another site its levels may differ. Of the four sites that N has, only three were calculated.", "VASP then ran HSE06 on two of the defect's structures and on the perfect cell, with the atoms held. Those are the states that were stable in r²SCAN or might become so, and the hybrid hasn't tested any other charge. The valence-band top is the perfect cell's highest level, moved by r²SCAN's step from its k-point to the true top, and the gap of 2.2 eV is HSE06's by our DFT code.", "As the Fermi level rises through the gap, the defect's charge goes from +1 to 0. (+1/0) is shallow: no deeper state of its electron was found, and a hydrogen-like model with a calculated band mass of 0.15 free-electron masses binds it by roughly 0.018 eV. No negative state was found to be stable in the gap.", "Counting from the valence-band top, the study from r²SCAN's energies, in the same gap, has (+1/0) shallow, about 0.018 eV from the conduction-band bottom by a hydrogen-like model.", "At a charge of +1, it has 2 Ga at 2.00 Å and 2 In at 2.16 Å, where N had 2 Ga at 1.92 Å and 2 In at 2.09 Å.", "In HSE06 some of the charge is in a band at a charge of 0, so that state is left out.", "These further numbers aren't settled. A state at a charge of 0 isn't counted, since some of the charge is in a band. If it is counted, then by HSE06's own states, at +1 and 0, (+1/0) lies 0.66 eV inside the conduction band. The energy of so spread an electron depends on the cell. At its one k-point, the perfect crystal's lowest empty level lies 1.12 eV above the conduction-band bottom, and the electron gains up to 0.15 eV by exchange with itself."]}, "run_times": {"this_property": ["Our DFT code, r²SCAN single point (8 atoms, 96 k-points): 4 s on 4 vCPUs (AMD EPYC).", "Our DFT code, HSE06 single point with band energies (8 atoms, 225 k-points, bands at 1 k-point): 77 s on 16 vCPUs (AMD EPYC).", "Our DFT code, r²SCAN single point with band energies (8 atoms, 225 k-points, bands at 4 k-points): 9 s on 4 vCPUs (AMD EPYC).", "Our DFT code, r²SCAN DFPT Γ-point phonons, permittivity and Born charges with their ground state (8 atoms, 240 k-points, 1,080-point k-mesh for the density and further k-points of its own for the field's response): 61 s on 16 vCPUs (AMD EPYC).", "pydefect, finite-size charge corrections, 10 runs: 2 to 3 s each on 4 vCPUs (AMD EPYC), summing to 23 s.", "Its runs, timed or not, include those on the perfect crystal, and the semilocal search for the defect's structures."]}}